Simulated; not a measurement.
{"formula": "Ba4TeSe2S", "space_group": "Imma", "property": "spin–orbit splittings at the band edges", "method": {"name": "r²SCAN with spin–orbit coupling", "program": "dft", "known_error": "In our tests on 11 semiconductors with no atom heavier than tellurium, r²SCAN's split-off energies were typically 5% under the measured ones (in Carrier and Wei, arXiv:cond-mat/0403409), while its gaps are usually too narrow, and its spin splittings have had only one test against measurement (Sakano et al., arXiv:1205.3005)."}, "notes": ["The bands, and so the gap, were made self-consistent with spin–orbit coupling, with no atom moved.", "The crystal has an inversion, which with time reversal keeps every level twofold, so no band's spins are split.", "The remaining notes are on the crystal's structure and ground state.", "The gap in r²SCAN+rVV10 is typically 20 to 30% too narrow, by our tests.", "With spin–orbit coupling a gap in r²SCAN+rVV10 is usually too narrow, so it needn't be nearer the real one than the gap without."], "caution": "Some of these results are doubtful; see the notes after them.", "values": {"r²SCAN_gap_without_the_coupling_eV": 2.16, "r²SCAN_gap_with_the_coupling_eV": 1.98, "valence_top_at": "Γ", "conduction_bottom_at": "Γ", "valence_spin_splitting_meV": 0, "valence_spin_splitting_coefficient_α_eV_Å": 0, "conduction_spin_splitting_meV": 0, "conduction_spin_splitting_coefficient_α_eV_Å": 0}, "structure": {"cell": {"a": 9.42, "b": 9.427, "c": 13.33}, "sites": [["Ba", "8h", 0, 0.01, 0.747], ["Ba", "8i", 0.2448, 0.25, 0.5047], ["Te", "4c", 0.25, 0.25, 0.25], ["Se", "4a", 0, 0, 0], ["Se", "4d", 0.25, 0.25, 0.75], ["S", "4b", 0, 0, 0.5]], "relaxed_in": "r²SCAN+rVV10", "starting_structure": "a calculated one from the Alexandria database"}, "ground_state": {"method": "r²SCAN+rVV10", "program": "dft", "energy_above_hull_meV_per_atom": 32, "magnetic_order": "none"}, "notes_on_the_results": {"notes": ["Without the coupling, the valence edge at Γ has three levels within 59 meV. With it, the second pair of levels there lies 68 meV lower than the first, and the third 246 meV lower. The closest fit to one threefold level has a split-off energy of 207 meV. That doesn't count as a value, since without the coupling another level lies only 202 meV beyond them, and may be among those pairs.", "Without the coupling, the conduction edge at Γ has three levels within 23 meV. With it, the second pair of levels there lies 16 meV higher than the first, and the third 23 meV higher. The closest fit to one threefold level has a split-off energy of 2.5 meV. That doesn't count as a value, since unrelated levels can fit so small an energy by chance."]}, "run_times": {"this_property": ["r²SCAN single point, 2 runs (16 atoms): 14 s (16 k-points) and 30 s (72 k-points) on 4 vCPUs (AMD EPYC).", "r²SCAN single point with band energies (16 atoms, 16 k-points, bands at 55 k-points): 19 s on 16 vCPUs (AMD EPYC).", "r²SCAN single point with band energies (16 atoms, 16 k-points, bands at 4 k-points): 15 s on 4 vCPUs (AMD EPYC).", "r²SCAN+SOC single point with band energies (16 atoms, 16 k-points, with a search for the band edges over many further k-points): 38 s on 16 vCPUs (AMD EPYC).", "Together these used 19 vCPU-minutes."]}}